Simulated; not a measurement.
{"formula": "Zn2AlCr3Se8", "space_group": "R-3m", "property": "magnetic ordering temperature, exchange couplings and magnons", "method": {"name": "r²SCAN fit to collinear orders' energies, with a classical Monte Carlo", "program": "The DFT code and UppASD 6.0.2", "known_error": "On insulators in our tests, it came within a quarter of the measured ordering temperature for 8 of 17, and was mostly too high."}, "notes": ["The couplings are from the energies of collinear orders, with the relaxed crystal held. 14 runs were made, in cells of up to 28 atoms. The k-meshes have 18 to 27 points.", "The magnons are from linear spin-wave theory without anisotropy.", "The Curie–Weiss temperature is much rougher than an ordering temperature, and can have the wrong sign where couplings compete.", "A coupling's neighbours are the number of such pairs that an atom of its first site has, on average.", "With the same couplings, quantum spins S would have mean-field and Curie–Weiss temperatures (S + 1)/S times as large as these classical ones.", "For Cr, Mn, Fe and Ni, r²SCAN's couplings are about 1.2 to 2.2 times too strong (judging by Alaei et al., arXiv:2504.15764). Classical spins order too low, which partly hides that in the temperature.", "The remaining notes are on the crystal's structure and ground state.", "r²SCAN can choose the wrong magnetic order, or give one to a crystal that really has none."], "caution": "The crystal's structure or ground state is in some doubt; see the notes after the results.", "structure": {"cell": {"a": 7.462, "c": 18.253}, "sites": [["Zn", "6c", 0, 0, 0.3758], ["Al", "3a", 0, 0, 0], ["Cr", "9d", 0.5, 0, 0.5], ["Se", "6c", 0, 0, 0.2409], ["Se", "18h", 0.1542, 0.8458, 0.0866]], "relaxed_in": "r²SCAN", "starting_structure": "a calculated one, made by putting other elements into a structure from the Materials Project or the Crystallography Open Database and relaxing it with the learned potential PET-OMat"}, "values": {"neel_temperature_K": 106, "mean_field_temperature_K": 182, "curie_weiss_temperature_K": 131, "model_keeps_the_order": true, "magnon_bandwidth_meV": 51, "fastest_magnon_speed_km_per_s": 4.0, "mean_spins_with_what_they_induce_μB": {"Cr": 3.0}, "chief_couplings": [{"pair": "Cr–Cr", "distance_Å": 3.73, "neighbours": 4, "spins": "parallel", "J_meV": 11.7}, {"pair": "Cr–Cr", "distance_Å": 6.45, "neighbours": 4, "spins": "opposed", "J_meV": -0.37}, {"pair": "Cr–Cr", "distance_Å": 7.46, "neighbours": 6, "spins": "33% opposed", "J_meV": -1.3}, {"pair": "Cr–Cr", "distance_Å": 7.46, "neighbours": 6, "spins": "67% opposed", "J_meV": -0.6}]}, "ground_state": {"method": "r²SCAN", "program": "dft", "energy_above_hull_meV_per_atom": 6, "magnetic_order": "antiferromagnetic"}, "notes_on_the_results": {"notes": ["They are fitted to E = −Σ J e·e over pairs of unit vectors, so a positive J favours parallel spins. There are 7 couplings, out to 7.5 Å, which take in those of longer bonds. Of the couplings, 1 is too small to tell from none, and taken as none. The fit misses the energies by 0.33 meV per spin, where those energies span 37 meV per spin.", "All of one atom's couplings add up to: Cr +47.0 meV. In such a sum each counts as positive where it favours this order. In the model, parallel spins lie 6.5 meV per spin above this order, with the structure held.", "In the model this order is stable against every small turn, so no spiral, canting or other order lies lower.", "The remaining notes are on the crystal's structure and ground state.", "Without a U, the gap in r²SCAN of a compound with moments on an open d shell can be several times too narrow."]}, "run_times": {"this_property": ["r²SCAN single point, 4 runs (spin-polarised): from 12 s (14 atoms, 3×3×3 k-mesh) to 33 s (28 atoms, 25 k-points) on 4 vCPUs (AMD EPYC), summing to 82 s.", "r²SCAN single point, 10 runs (28 atoms, spin-polarised): from 9 s (25 k-points) to 21 s (18 k-points) on 16 vCPUs (AMD EPYC), summing to 2.8 min.", "UppASD, classical Heisenberg Monte Carlo temperature scan with the model's ground state and spin waves (6 spins and 60 couplings per cell, supercells of some thousands of spins): 21 s on 16 vCPUs (AMD EPYC).", "Together these used 55 vCPU-minutes."]}}